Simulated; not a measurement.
{"formula": "Sc3CuN", "space_group": "Imma", "property": "electric field gradients and quadrupole couplings", "method": {"name": "r²SCAN", "program": "dft", "known_error": "In our tests on 74 crystals, 83 quadrupole couplings of various elements lay typically 10% from the measured ones, and within 25% four times in five, though small ones can be far off."}, "notes": ["The gradients are for atoms at rest. Vzz is the tensor's principal value of largest size. A coupling is the size of eQVzz/h, for the isotope's tabulated quadrupole moment Q (Stone, IAEA, INDC(NDS)-0833, 2021). A site's number counts its element's sites in the structure's order."], "caution": "Some of these results are doubtful; see the notes after them.", "structure": {"cell": {"a": 6.217, "b": 8.574, "c": 6.103}, "sites": [["Sc", "4e", 0, 0.25, 0.0895], ["Sc", "8g", 0.25, 0.5471, 0.25], ["Cu", "4e", 0, 0.25, 0.5125], ["N", "4a", 0, 0, 0]], "relaxed_in": "r²SCAN", "starting_structure": "a calculated one from the Open Quantum Materials Database"}, "values": {"sites": {"Sc1": {"Vzz_1e21_V_per_m2": -5.56, "asymmetry": 0.12, "isotope": "45Sc", "quadrupole_coupling_size_MHz": 29.6, "highest_NQR_line_MHz": 6.33}, "Sc2": {"Vzz_1e21_V_per_m2": -6.51, "asymmetry": 0.29, "isotope": "45Sc", "quadrupole_coupling_size_MHz": 34.6, "highest_NQR_line_MHz": 7.35}, "Cu": {"Vzz_1e21_V_per_m2": -2.8, "asymmetry": 0.17, "Vzz_axis": "along a", "isotope": "63Cu", "quadrupole_coupling_size_MHz": 14.9, "highest_NQR_line_MHz": 7.49}, "N": {"Vzz_1e21_V_per_m2": -0.21, "asymmetry": 0.66, "isotope": "14N", "quadrupole_coupling_size_MHz": 0.102, "highest_NQR_line_MHz": 0.093}}}, "ground_state": {"method": "r²SCAN", "program": "dft", "energy_above_hull_meV_per_atom": 1, "magnetic_order": "none"}, "notes_on_the_results": {"notes": ["By Löwdin's projections, Cu's d orbitals hold 9.65 electrons, and dxy + dx²−y² − (dxz + dyz)/2 − dz² is +0.01, with z along the axis of Vzz. These counts move charge from anions to cations, so they compare only between sites with like neighbours, and to about 0.03 electron. A positive imbalance makes Vzz more positive, but uneven p orbitals, which aren't counted, often outweigh it.", "At Sc1, Sc2 and N, a coarser mesh of k-points may change the gradient by up to a quarter, or by 0.04 × 10²¹ V/m² where it is small.", "The remaining notes are on the crystal's structure and ground state.", "The crystal's relaxation began in space group P-1 with 10 atoms in the primitive cell, and ended within 0.03 Å of the higher symmetry of space group Imma."]}, "run_times": {"this_property": ["r²SCAN single point with electric field gradients, 2 runs (10 atoms): 20 s (1,152 k-points) and 40 s (2,548 k-points) on 16 vCPUs (AMD EPYC).", "r²SCAN single point (10 atoms, 8×8×8 k-mesh): 13 s on 16 vCPUs (AMD EPYC).", "Together these used 19 vCPU-minutes."]}}